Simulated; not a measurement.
{"formula": "Cs3YSc2Se6", "space_group": "C2/m", "property": "effective masses", "method": {"name": "r²SCAN+rVV10 without spin–orbit coupling or phonons, as the bare bands' conductivity masses, averaged over each edge's carriers at 300 K", "program": "The DFT code and BoltzTraP2 26.3.1", "known_error": "In our tests against HSE06 with spin–orbit coupling, r²SCAN's mean masses were 8% off for the electrons of 12 semiconductors and 13% off for the holes of nine, which were mostly too light."}, "notes": ["A carrier's mass is the harmonic mean over directions.", "The distance to the next band is the least at one k-point, among the states within 0.1 eV of the edge.", "Coordinates of k are in the reciprocal axes of the conventional cell.", "The remaining notes are on the crystal's structure and ground state.", "The gap in r²SCAN+rVV10 is typically 20 to 30% too narrow, by our tests."], "structure": {"cell": {"a": 7.071, "b": 12.244, "c": 8.593, "beta": 105.94}, "sites": [["Cs", "2a", 0, 0, 0], ["Cs", "4g", 0, 0.3363, 0], ["Y", "2d", 0, 0.5, 0.5], ["Sc", "4h", 0, 0.1669, 0.5], ["Se", "4i", 0.2146, 0, 0.68], ["Se", "8j", 0.2332, 0.3272, 0.6814]], "relaxed_in": "r²SCAN+rVV10", "starting_structure": "a calculated one from the Alexandria database"}, "values": {"electron_mass_mₑ": 0.56, "electron_masses_by_direction_mₑ": {"at 3° from the normal to the ab plane": 0.68, "across that direction": 0.51}, "electron_density_of_states_mass_mₑ": 1.4, "effective_density_of_conduction_states_at_300_K_per_cm3": 4e+19, "conduction_bottom_at": "zone-boundary point k = (0, 1, 0)", "distance_to_the_next_conduction_band_eV": 0.35, "hole_mass_mₑ": 0.71, "hole_masses_by_direction_mₑ": {"along a": 0.5, "along b": 0.5, "normal to the ab plane": 4.5}, "hole_density_of_states_mass_mₑ": 1.4, "effective_density_of_valence_states_at_300_K_per_cm3": 4.1e+19, "valence_top_at": "Γ", "distance_to_the_next_valence_band_eV": 0.0}, "ground_state": {"method": "r²SCAN+rVV10", "program": "dft", "energy_above_hull_meV_per_atom": 8, "magnetic_order": "none"}, "notes_on_the_results": {"notes": ["Two bands meet at the valence top, to within 5 meV."]}, "run_times": {"this_property": ["r²SCAN+rVV10 single point with band energies, 5 runs (12 atoms, 24 k-points): from 11 s (bands at 55 k-points) to 52 s (bands at 320 k-points) on 16 vCPUs, summing to 2.5 min.", "r²SCAN+rVV10 single point with band energies (12 atoms, 24 k-points, bands at 19 k-points): 19 s on 4 vCPUs (Intel Xeon).", "BoltzTraP2, band interpolation and Boltzmann transport (12 atoms, 6 bands, 584 irreducible k-points): 31 s on 4 vCPUs (AMD EPYC).", "Together these used 43 vCPU-minutes."]}}